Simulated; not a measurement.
{"formula": "Li2Cu5Si4O14", "space_group": "P-1", "property": "Bader charges", "method": {"name": "r²SCAN+U (U = 3 eV on Cu), with Bader's analysis of the density", "program": "our DFT code", "known_error": "In our tests on over 100 crystals, our DFT code's and VASP's mean charges of an element differed by 0.01 e in the median, and by about 0.3 e at most, in perchlorates, where our DFT code's match a calculation with all the electrons."}, "notes": ["Sites are numbered by element in the order of the structure's list, and are given only where an element's atoms differ by 0.05 e or more.", "A Bader charge is not an oxidation state: in a salt it's usually smaller, and in an alloy it also counts how the atoms share the space.", "Our own script averages the atoms' charges, and gives any maximum of the density on a bond between two like atoms of a non-metal or metalloid to those atoms.", "The remaining notes are on the crystal's structure and ground state.", "In our tests on ten oxides and oxychlorides of divalent Cu, the gap in r²SCAN with a U missed measured ones by 0.4 eV on average, and was from 1.0 too narrow to 0.4 too wide.", "r²SCAN+U can choose the wrong magnetic order, or give one to a crystal that really has none."], "structure": {"cell": {"a": 5.442, "b": 7.402, "c": 7.756, "alpha": 114.7, "beta": 90.5, "gamma": 105.95}, "sites": [["Li", "2i", 0.234, 0.1094, 0.4495], ["Cu", "1a", 0, 0, 0], ["Cu", "2i", 0.0804, 0.3876, 0.8153], ["Cu", "2i", 0.3371, 0.4222, 0.2885], ["Si", "2i", 0.2012, 0.7853, 0.5987], ["Si", "2i", 0.4975, 0.2269, 0.8595], ["O", "2i", 0.031, 0.1852, 0.2668], ["O", "2i", 0.1072, 0.8239, 0.4215], ["O", "2i", 0.2075, 0.6516, 0.038], ["O", "2i", 0.2911, 0.5822, 0.5483], ["O", "2i", 0.3028, 0.2276, 0.0177], ["O", "2i", 0.4106, 0.3351, 0.732], ["O", "2i", 0.4662, 0.9821, 0.7184]], "relaxed_in": "r²SCAN+U (U = 3 eV on Cu)", "starting_structure": "a measured one from the Crystallography Open Database"}, "values": {"mean_charges_e": {"Li": 0.91, "Cu": 1.26, "Si": 3.31, "O": -1.53}, "charges_of_unlike_sites_e": {"O1": -1.48, "O2": -1.56, "O3": -1.46, "O4": -1.51, "O5": -1.47, "O6": -1.5, "O7": -1.7}, "mean_basin_volumes_Å3": {"Li": 3.2, "Cu": 10.7, "Si": 2.8, "O": 14.2}}, "ground_state": {"method": "r²SCAN+U", "program": "our DFT code", "energy_above_hull_meV_per_atom": 22, "magnetic_order": "antiferromagnetic"}, "run_times": {"this_property": ["Our DFT code, r²SCAN+U single point with Bader charges (50 atoms, 80 k-points, spin-polarised): 1.9 min on 16 vCPUs (AMD EPYC)."]}}